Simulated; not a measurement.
{"series": "The ions of VOBrₙ, in the gas", "what_changes": "the number of Br ligands, n", "about": "These values are gathered from the members' own records, and the series may have further members that aren't given here. A pair of members is compared in the methods that have both. The methods disagree on it if two put it in opposite orders, each by more than any stated margin, and it's otherwise too close to tell if one is within that margin. Signs are counted likewise. A percentage is null where the mean size is within the margin. Agreement between methods doesn't show that they're right.", "quantities": [{"quantity": "the vertical ionisation energy, in eV", "methods_and_checks": ["Single points in PySCF, in a triple-zeta basis with diffuse functions (quadruple zeta for CCSD(T)), on ωB97X-D3(BJ) structures, with a shared spin–orbit shift and, unless the value is vertical, zero-point energy. A member may never have been made. The check that follows covers only the members that are marked as within it. On 24 measured vertical ionisation energies of transition metals' compounds (d⁰ and d¹⁰ halides and oxides, metallocenes and two carbonyls), ωB97M-V is off by a mean of 0.22 eV (2.3%), which passes the limit of 5% that was set beforehand, as do its trends."], "members": [{"member": "VO", "note": "In the reference determinant of B2GP-PLYP-D3(BJ), VO⁺ at the neutral's structure is a mixture of spins (⟨S²⟩ is 2.20, against 2.00 for a pure triplet), which makes B2GP-PLYP-D3(BJ) less sure.", "ωB97M-V": 7.25, "PBE0-D3(BJ)": 7.5, "r²SCAN-D4": 7.61, "B2GP-PLYP-D3(BJ)": 7.26, "CCSD(T)": 7.27}, {"member": "VOBr", "note": "In the reference determinant of B2GP-PLYP-D3(BJ), VOBr⁺ at the neutral's structure is a mixture of spins (⟨S²⟩ is 1.11, against 0.75 for a pure doublet), which makes B2GP-PLYP-D3(BJ) less sure.", "ωB97M-V": 9.41, "PBE0-D3(BJ)": 9.29, "r²SCAN-D4": 8.86, "B2GP-PLYP-D3(BJ)": 9.37, "CCSD(T)": 9.08}, {"member": "VOBr2", "note": "ωB97M-V is 0.64 eV from CCSD(T) for this value, so the main value is unsure. CCSD(T) is unsure, since its triples move it by 1.04 eV for this value. Its own record has more doubts.", "ωB97M-V": 10.22, "PBE0-D3(BJ)": 9.96, "r²SCAN-D4": 9.52, "B2GP-PLYP-D3(BJ)": 8.9, "CCSD(T)": 9.59}, {"member": "VOBr3", "note": "In the reference determinant of CCSD(T), VOBr3⁺ at the neutral's structure is a mixture of spins (⟨S²⟩ is 0.91, against 0.75 for a pure doublet), which makes CCSD(T) and B2GP-PLYP-D3(BJ) less sure.", "ωB97M-V": 10.71, "PBE0-D3(BJ)": 10.49, "r²SCAN-D4": 10.41, "B2GP-PLYP-D3(BJ)": 10.77, "CCSD(T)": 10.7}], "agreement": {"margin": 0.05, "all methods": {"on_each_member's_sign": {"agree": 4, "disagree": 0}, "on_each_pair's_order": {"agree": 5, "disagree": 1}}, "PBE0-D3(BJ) against ωB97M-V": {"on_each_member's_sign": {"agree": 4, "disagree": 0}, "on_each_pair's_order": {"agree": 6, "disagree": 0}, "mean_difference": -0.0875, "mean_absolute_difference_as_percent_of_the_mean_size": 2.3, "mean_absolute_difference_in_changes_between_members_as_percent_of_their_mean_size": 14.6}, "r²SCAN-D4 against ωB97M-V": {"on_each_member's_sign": {"agree": 4, "disagree": 0}, "on_each_pair's_order": {"agree": 6, "disagree": 0}, "mean_difference": -0.298, "mean_absolute_difference_as_percent_of_the_mean_size": 5.1, "mean_absolute_difference_in_changes_between_members_as_percent_of_their_mean_size": 30.7}, "B2GP-PLYP-D3(BJ) against ωB97M-V": {"on_each_member's_sign": {"agree": 4, "disagree": 0}, "on_each_pair's_order": {"agree": 5, "disagree": 1}, "mean_difference": -0.323, "mean_absolute_difference_as_percent_of_the_mean_size": 3.8, "mean_absolute_difference_in_changes_between_members_as_percent_of_their_mean_size": 37.4}, "CCSD(T) against ωB97M-V": {"on_each_member's_sign": {"agree": 4, "disagree": 0}, "on_each_pair's_order": {"agree": 6, "disagree": 0}, "mean_difference": -0.238, "mean_absolute_difference_as_percent_of_the_mean_size": 2.6, "mean_absolute_difference_in_changes_between_members_as_percent_of_their_mean_size": 20.3}}}, {"quantity": "the adiabatic ionisation energy, in eV", "methods_and_checks": ["Single points in PySCF, in a triple-zeta basis with diffuse functions (quadruple zeta for CCSD(T)), on ωB97X-D3(BJ) structures, with a shared spin–orbit shift and, unless the value is vertical, zero-point energy. A member may never have been made. Each ion has the lowest form that any start reached. Other isomers weren't searched for, and may lie lower. The check that follows covers only the members that are marked as within it. On 23 measured adiabatic ionisation energies of transition metals' compounds (small oxides, carbonyls, Cp compounds and three monofluorides), ωB97M-V is off by a mean of 0.22 eV (2.9%), which passes the limit of 5% that was set beforehand, as do its trends."], "members": [{"member": "VO", "note": "It's within the check.", "ωB97M-V": 7.2, "PBE0-D3(BJ)": 7.46, "r²SCAN-D4": 7.6, "B2GP-PLYP-D3(BJ)": 7.22, "CCSD(T)": 7.28}, {"member": "VOBr", "ωB97M-V": 8.84, "PBE0-D3(BJ)": 8.73, "r²SCAN-D4": 8.31, "B2GP-PLYP-D3(BJ)": 8.4, "CCSD(T)": 8.6}, {"member": "VOBr2", "note": "ωB97M-V is 0.53 eV from CCSD(T) for this value, so the main value is unsure. CCSD(T) is unsure, since its triples move it by 0.87 eV for this value.", "ωB97M-V": 9.87, "PBE0-D3(BJ)": 9.65, "r²SCAN-D4": 9.27, "B2GP-PLYP-D3(BJ)": 8.79, "CCSD(T)": 9.34}, {"member": "VOBr3", "ωB97M-V": 10.56, "PBE0-D3(BJ)": 10.45, "r²SCAN-D4": 10.47, "B2GP-PLYP-D3(BJ)": 10.53, "CCSD(T)": 10.63}], "agreement": {"margin": 0.05, "all methods": {"on_each_member's_sign": {"agree": 4, "disagree": 0}, "on_each_pair's_order": {"agree": 6, "disagree": 0}}, "PBE0-D3(BJ) against ωB97M-V": {"on_each_member's_sign": {"agree": 4, "disagree": 0}, "on_each_pair's_order": {"agree": 6, "disagree": 0}, "mean_difference": -0.045, "mean_absolute_difference_as_percent_of_the_mean_size": 1.9, "mean_absolute_difference_in_changes_between_members_as_percent_of_their_mean_size": 13.0}, "r²SCAN-D4 against ωB97M-V": {"on_each_member's_sign": {"agree": 4, "disagree": 0}, "on_each_pair's_order": {"agree": 6, "disagree": 0}, "mean_difference": -0.205, "mean_absolute_difference_as_percent_of_the_mean_size": 4.4, "mean_absolute_difference_in_changes_between_members_as_percent_of_their_mean_size": 31.0}, "B2GP-PLYP-D3(BJ) against ωB97M-V": {"on_each_member's_sign": {"agree": 4, "disagree": 0}, "on_each_pair's_order": {"agree": 6, "disagree": 0}, "mean_difference": -0.383, "mean_absolute_difference_as_percent_of_the_mean_size": 4.3, "mean_absolute_difference_in_changes_between_members_as_percent_of_their_mean_size": 33.4}, "CCSD(T) against ωB97M-V": {"on_each_member's_sign": {"agree": 4, "disagree": 0}, "on_each_pair's_order": {"agree": 6, "disagree": 0}, "mean_difference": -0.155, "mean_absolute_difference_as_percent_of_the_mean_size": 2.5, "mean_absolute_difference_in_changes_between_members_as_percent_of_their_mean_size": 19.3}}}, {"quantity": "the adiabatic electron affinity, in eV", "methods_and_checks": ["Single points in PySCF, in a triple-zeta basis with diffuse functions (quadruple zeta for CCSD(T)), on ωB97X-D3(BJ) structures, with a shared spin–orbit shift and, unless the value is vertical, zero-point energy. A member may never have been made. Each ion has the lowest form that any start reached. Other isomers weren't searched for, and may lie lower. The check that follows covers only the members that are marked as within it. On 36 measured adiabatic electron affinities of transition metals' compounds (mostly oxides and carbonyls, with only two halides), ωB97M-V is off by a mean of 0.20 eV (9.8%), which passes the limit of 12% that was set beforehand, as do its trends."], "members": [{"member": "VO", "note": "It's within the check. In the reference determinant of CCSD(T), VO⁻ is a mixture of spins (⟨S²⟩ is 2.18, against 2.00 for a pure triplet), which makes CCSD(T) and B2GP-PLYP-D3(BJ) less sure.", "ωB97M-V": 1.14, "PBE0-D3(BJ)": 0.93, "r²SCAN-D4": 0.85, "B2GP-PLYP-D3(BJ)": 0.96, "CCSD(T)": 1.2}, {"member": "VOBr", "ωB97M-V": 1.74, "PBE0-D3(BJ)": 1.87, "r²SCAN-D4": 2.01, "B2GP-PLYP-D3(BJ)": 1.69, "CCSD(T)": 1.8}, {"member": "VOBr2", "ωB97M-V": 3.14, "PBE0-D3(BJ)": 3.0, "r²SCAN-D4": 2.68, "B2GP-PLYP-D3(BJ)": 2.68, "CCSD(T)": 2.85}, {"member": "VOBr3", "note": "ωB97M-V is 0.53 eV from CCSD(T) for this value, so the main value is unsure. CCSD(T) is unsure, since its triples move it by 0.83 eV for this value.", "ωB97M-V": 3.91, "PBE0-D3(BJ)": 3.61, "r²SCAN-D4": 3.17, "B2GP-PLYP-D3(BJ)": 2.85, "CCSD(T)": 3.39}], "agreement": {"margin": 0.05, "all methods": {"on_each_member's_sign": {"agree": 4, "disagree": 0}, "on_each_pair's_order": {"agree": 6, "disagree": 0}}, "PBE0-D3(BJ) against ωB97M-V": {"on_each_member's_sign": {"agree": 4, "disagree": 0}, "on_each_pair's_order": {"agree": 6, "disagree": 0}, "mean_difference": -0.13, "mean_absolute_difference_as_percent_of_the_mean_size": 7.9, "mean_absolute_difference_in_changes_between_members_as_percent_of_their_mean_size": 14.0}, "r²SCAN-D4 against ωB97M-V": {"on_each_member's_sign": {"agree": 4, "disagree": 0}, "on_each_pair's_order": {"agree": 6, "disagree": 0}, "mean_difference": -0.305, "mean_absolute_difference_as_percent_of_the_mean_size": 17.7, "mean_absolute_difference_in_changes_between_members_as_percent_of_their_mean_size": 33.0}, "B2GP-PLYP-D3(BJ) against ωB97M-V": {"on_each_member's_sign": {"agree": 4, "disagree": 0}, "on_each_pair's_order": {"agree": 6, "disagree": 0}, "mean_difference": -0.438, "mean_absolute_difference_as_percent_of_the_mean_size": 17.6, "mean_absolute_difference_in_changes_between_members_as_percent_of_their_mean_size": 34.1}, "CCSD(T) against ωB97M-V": {"on_each_member's_sign": {"agree": 4, "disagree": 0}, "on_each_pair's_order": {"agree": 6, "disagree": 0}, "mean_difference": -0.172, "mean_absolute_difference_as_percent_of_the_mean_size": 9.4, "mean_absolute_difference_in_changes_between_members_as_percent_of_their_mean_size": 21.5}}}, {"quantity": "the peak of the total cross section for ionisation by electrons, in Å²", "methods_and_checks": ["The binary-encounter-Bethe (BEB) model, on PySCF's Hartree–Fock orbitals with its threshold moved to DFT's ionisation energy, or on G₀W₀'s levels from ωB97X-D3(BJ). Both have core potentials beyond Ne. On 1 measured peak cross section of a transition metal's compound, BEB on Hartree–Fock's levels is off by 0.30 Å² (2.0%), but that is too few to judge."], "members": [{"member": "VO", "BEB on Hartree–Fock's levels": 5.26, "BEB on G₀W₀'s levels": 6.26}, {"member": "VOBr", "BEB on Hartree–Fock's levels": 8.92, "BEB on G₀W₀'s levels": 9.67}, {"member": "VOBr2", "BEB on Hartree–Fock's levels": 11.7, "BEB on G₀W₀'s levels": 12.8}, {"member": "VOBr3", "BEB on Hartree–Fock's levels": 14.7, "BEB on G₀W₀'s levels": 16.9}], "agreement": {"BEB on G₀W₀'s levels against BEB on Hartree–Fock's levels": {"on_each_member's_sign": {"agree": 4, "disagree": 0}, "on_each_pair's_order": {"agree": 6, "disagree": 0}, "mean_difference": 1.26, "mean_absolute_difference_as_percent_of_the_mean_size": 12.4, "mean_absolute_difference_in_changes_between_members_as_percent_of_their_mean_size": 14.3}}}, {"quantity": "the mean static electronic polarisability, in Å³", "methods_and_checks": ["ωB97M-V without its VV10 term, in PySCF, with all electrons in x2c-TZVPPall and diffuse functions. The polarisability is the electronic part alone, from the dipole in small static fields. The check that follows covers only the members that are marked as within it. On 16 measured polarisabilities (of hydrides, halides, three metallocenes and OsO4), ωB97M-V is off by a mean of 0.31 Å³ (3.6%), which passes the limit of 6% that was set beforehand, as do its trends."], "members": [{"member": "VO", "ωB97M-V": 13.0}, {"member": "VOBr", "ωB97M-V": 8.1}, {"member": "VOBr2", "ωB97M-V": 11.8}, {"member": "VOBr3", "ωB97M-V": 15.6}]}]}